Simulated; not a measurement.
{"formula": "Nb6WIr", "space_group": "Amm2", "property": "optical response and colour of a metal", "method": {"name": "r²SCAN", "program": "dft", "known_error": "In our tests on 21 metals, its reflectance near 633 nm missed the measured one by 4 percentage points in the median, but by 19 to 28 in copper, TiN and AuAl₂, and in an earlier test by 38 in VN."}, "notes": ["The spectrum is that of independent particles, without local fields or spin–orbit coupling. The free electrons' damping isn't calculated, but taken as 0.1 eV. The transitions between bands are smeared by 0.1 eV, and their lifetimes, which would smooth peaks and dips, are left out.", "A reflectance is a flat surface's at normal incidence, and the colour is that of its mirror reflection in daylight. They and ε are means over polarisations. The film is free-standing and has that mean ε, and the sunlight is AM1.5G. The sphere is far smaller than the wavelength, and a value for a range is a mean over photon energy.", "The lowest plasmon is taken as the first energy at which ε₁ rises through zero with an ε₂ under 2, or under 5 if that zero is sharp. The strongest peak of energy loss can lie far higher. Over 8 eV ε₁ often grazes zero, so the plasmon can be many eV wide, and another zero could have counted. Its energy hasn't been tested against measurement."], "values": {"unscreened_plasma_energy_of_free_electrons_eV": 5.66, "least_unscreened_plasma_energy_over_polarisations_eV": 5.15, "polarisation_of_plasmon_and_onset": "along b", "lowest_plasmon_eV": 13.74, "interband_onset_eV": null, "reflectance_percent": {"450 nm": 58, "550 nm": 64, "633 nm": 66, "650 nm": 67}, "permittivity_at_633_nm": {"ε1": -10, "ε2": 29}, "interband_ε2": {"0.5 eV": 108, "0.75 eV": 83, "1 eV": 70, "1.25 eV": 52, "1.5 eV": 40, "2 eV": 28, "3 eV": 18, "5 eV": 18}, "plasmonic_quality_−ε1/ε2_at_633_nm": 0.36, "colour_CIELAB": {"L*": 84, "a*": 0, "b*": 5, "C*": 5}, "sunlight_absorbed_by_an_opaque_piece_percent": 31, "daylight_through_a_10_nm_film_percent": 16, "width_of_hyperbolic_range_eV": 0.0, "absorption_of_a_small_sphere_in_water_um2_per_um3": {"400 to 700 nm": 12, "700 to 1350 nm": 2.9}, "mean_interband_ε2_from_800_to_2500_nm": 68}, "structure": {"cell": {"a": 4.57, "b": 6.484, "c": 9.212}, "sites": [["Nb", "2a", 0, 0, 0], ["Nb", "2b", 0.5, 0, 0.2504], ["Nb", "4d", 0, 0.2497, 0.2501], ["Nb", "4e", 0.5, 0.2476, 0.4999], ["W", "2a", 0, 0, 0.4989], ["Ir", "2b", 0.5, 0, 0.7496]], "relaxed_in": "r²SCAN", "starting_structure": "a calculated one from the Alexandria database"}, "ground_state": {"method": "r²SCAN", "program": "dft", "energy_above_hull_meV_per_atom": 30, "magnetic_order": "none"}, "notes_on_the_results": {"notes": ["The free electrons' plasma energy is 5.66 eV (5.6 along a, 6.2 along b and 5.2 along c). The plasmon is given for light polarised along b, where the crystal conducts best. That polarisation's ε₁ first rises through zero at 3.52 eV, but with an ε₂ of 15 that is too damped to count as a plasmon. The lowest zero that is sharp, or has little loss, is the plasmon at 13.74 eV.", "Up to 8 eV, the mean ε₂ of the transitions between bands has a local peak of 20 at 4.7 eV. For light polarised along b, the ε₂ of the transitions between bands is already over 1 at 0.3 eV, the lowest energy that is looked at, so no onset is given. A clear window, in which it stays under 1 just above the plasmon, is looked for only where the plasmon lies under 5 eV.", "At 633 nm, depending on the polarisation, it reflects 65% along a, 68% along b and 66% along c, a contrast of 3 points.", "The absorption of a small sphere of it in water has no strong, clear peak between 0.5 and 5 eV, but rises to 29 μm² per μm³ by 5 eV. The sphere's plasmon needs ε₁ near −3.5 and a small ε₂.", "From 3.52 eV to 4.24 eV, ε₁ is negative for one polarisation and positive for another, and that is the widest of several such stretches. But to count as hyperbolic it has to be larger in size than ε₂ in both, and no such range is 0.05 eV wide. Within that stretch it comes nearest at 3.68 eV, where ε is −1.7 + 16i along a, 0.82 + 16i along b and −0.36 + 15i along c."]}, "run_times": {"this_property": ["r²SCAN single point with independent-particle optics (8 atoms, 420 k-points, 210-point k-mesh for the optics, 137 bands, k·p interpolation between the k-points): 2.5 min on 4 vCPUs (AMD EPYC)."]}}